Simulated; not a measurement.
{"formula": "Co2TiSi", "space_group": "Fm-3m", "property": "relaxed structure and formation energy", "method": {"name": "r²SCAN", "program": "dft", "known_error": "On magnetic metals in our tests, it missed measured formation enthalpies by 0.08 eV per atom and volumes by 2% on average."}, "notes": ["A learned potential took the relaxation's first steps, and DFT finished it. No distortion of lower symmetry was looked for, except any that an order of spins or orbitals brings, so the crystal may be unstable against one.", "The hull is built from a list of measured and predicted phases of these elements, in the same method. Most of those were relaxed by a learned potential and then loosely by DFT, which in a few left the potential's cell as it was.", "In our tests the cohesive energies of 22 transition metals missed by 0.4 eV per atom on average, and a compound carries its elements' errors in proportion.", "The states at the Fermi level are averaged over about 0.1 eV.", "Our list of phases has no other structure of this formula, so none was compared.", "r²SCAN puts the magnetic metals Cr, Fe and Co too low in energy beside many of their compounds, so one that has been made can seem unstable, most of all where that element is among its competing phases. In our tests, the formation energies of CoSb, Co₂P, Zr₂Co, HfCo₂, FeGe, FeSi and Cr₃Si lay about 0.1 to 0.2 eV per atom above measured ones, but those of Pt's alloys with Cr or Fe (CrPt₃, FePt, FePt₃ and Fe₃Pt) lay about as far below.", "r²SCAN can give a metal moments that are too large, or that the real one lacks, and can choose the wrong order."], "structure": {"cell": {"a": 5.714}, "sites": [["Co", "8c", 0.25, 0.25, 0.25], ["Ti", "4a", 0, 0, 0], ["Si", "4b", 0.5, 0.5, 0.5]], "relaxed_in": "r²SCAN", "before_relaxation": {"source": "a calculated one from the Materials Project", "space_group": "Fm-3m", "cell": {"a": 5.716}, "sites": [["Co", "8c", 0.25, 0.25, 0.25], ["Ti", "4a", 0, 0, 0], ["Si", "4b", 0.5, 0.5, 0.5]]}}, "values": {"formation_energy_eV_per_atom": -0.685, "energy_above_hull_meV_per_atom": 0, "cohesive_energy_eV_per_atom": 5.39, "band_gap_eV": 0.0, "states_at_fermi_level_per_eV_per_atom": 0.2, "unenhanced_sommerfeld_coefficient_mJ_per_K2_per_mol_of_atoms": 0.47, "density_g_per_cm3": 6.9, "volume_Å3_per_atom": 11.66, "magnetic_order": "ferromagnetic", "kind_of_order_is_decided_in_this_method": true, "net_moment_μB_per_formula_unit": 2.0, "dimensions_of_bonding": 3, "is_polar": false, "nearest_neighbours_Å": {"Co–Si": 2.47, "Co–Ti": 2.47}, "neighbours": {"Co": "4 Ti at 2.47 Å, 4 Si at 2.47 Å and 6 Co at 2.86 Å", "Ti": "8 Co at 2.47 Å and 6 Si at 2.86 Å", "Si": "8 Co at 2.47 Å and 6 Ti at 2.86 Å"}, "lowest_mixture_of_other_formulas": [{"formula": "Ti2Co3Si2", "space_group": "R3m", "share_of_atoms": 0.875, "formation_energy_eV_per_atom": -0.671, "structure_is_by_analogy": true}, {"formula": "Co", "share_of_atoms": 0.125}], "energy_above_that_mixture_meV_per_atom": -98}, "measured": ["The measured enthalpy of formation is −0.636 ± 0.018 eV per atom, at 298 K, by direct synthesis calorimetry, taken here to be of the form with space group Fm-3m (Yin et al., 2013).", "The measured net moment is 1.96 μB per formula unit, at 5 K, by SQUID magnetometry, on a polycrystal (Barth et al., arXiv:0907.3562, 2009).", "The measured Curie temperature is 380 K, by SQUID magnetometry, on a polycrystal (Barth et al., arXiv:0907.3562, 2009).", "A measured enthalpy of formation is usually for about 298 K, and from the elements in their standard states. It includes zero-point motion and the heat that the compound and its elements take up from 0 K, which a calculated formation energy leaves out.", "A measured moment includes the orbital part, which a calculation without spin–orbit coupling leaves out.", "Measured: formation enthalpy -245 kJ/mol (give or take 0.018, at 298 K, by direct synthesis calorimetry).", "Measured: formation enthalpy -245.6 kJ/mol (powder, 298 K, high-temperature direct synthesis calorimetry).", "Measured: saturation moment per atom 0.4725 μB (polycrystal, 2 K, SQUID-VSM saturation magnetization).", "Measured: saturation moment per atom 0.49 μB (L2_1)."], "notes_on_the_results": {"notes": ["The formation energy is relative to ferromagnetic fcc Co (lower in r²SCAN than its usual form), ω-Ti (lower in r²SCAN than its usual form) and diamond Si.", "The relaxed crystal is itself among the listed phases, one from the Materials Project, and the Materials Project or the COD lists a sample in its space group.", "Its electrons could fill whole bands, but these overlap the next by at least 0.95 eV."]}, "run_times": {"relaxation_and_ground_state": ["r²SCAN single point, 9 runs: from 2 s (4 atoms, 6×6×6 k-mesh, spin-polarised) to 34 s (8 atoms, 864 k-points, spin-polarised) on 4 vCPUs, summing to 2.5 min.", "r²SCAN single point (8 atoms, 512 k-points, spin-polarised, light settings): 6 s on 16 vCPUs (Intel Xeon).", "r²SCAN single point (16 atoms, 256 k-points, spin-polarised, light settings): 4 s on one H100 GPU.", "r²SCAN relaxation (4 atoms, 9×9×9 k-mesh, spin-polarised, 4 steps): 9 s on 4 vCPUs (AMD EPYC 9R45).", "r²SCAN relaxation, 2 runs (spin-polarised): 8 s (4 atoms, 17×17×17 k-mesh, 4 steps) and 10 s (8 atoms, 500 k-points, 6 steps) on one H100 GPU.", "r²SCAN single point with band energies, 2 runs (4 atoms, 17×17×17 k-mesh, spin-polarised): 10 s (bands at 145 k-points) and 11 s (bands at 5 k-points) on 16 vCPUs (Intel Xeon).", "Together these used 18 vCPU-minutes and 23 s of an H100."]}}